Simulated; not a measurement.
{"formula": "C16H24Mn2N2O10", "space_group": "P-1", "property": "lattice thermal conductivity", "of": {"temperature_K": 600}, "method": {"name": "the phonons' Boltzmann equation with three-phonon, four-phonon and isotope scattering but none by spins, and wave-like tunnelling between branches, on forces from r²SCAN+rVV10", "program": "The DFT code, phono3py 4.13 and FourPhonon 1.3, with our own scripts for the force constants", "known_error": "In our tests near 300 K, some in PBEsol, crystals that were too anharmonic for this method or had imaginary modes came out at 0.3 to 4 times the measured value."}, "notes": ["The forces are those of the antiferromagnetic state that was calculated, at 0 K. Heat that the spins carry is left out, and so is their scattering of phonons. That scattering would lower the lattice's part, above all where the spins are disordered. In our test at 300 K, MnF₂, MnO and MnTe, and NiO and Fe₂O₃ with a U, came out at 0.7 to 1.4 times their measured conductivities, but Cr₂O₃ at 3.4 times.", "An element's sites are numbered in the order in which the structure lists them.", "Wavevectors q are in the reciprocal axes of the conventional cell.", "The remaining notes are on the crystal's structure and ground state.", "Without a U, the gap in r²SCAN+rVV10 of a compound with moments on an open d shell can be several times too narrow.", "r²SCAN+rVV10 can choose the wrong magnetic order, or give one to a crystal that really has none."], "caution": "Some of these results are doubtful; see the notes after them.", "structure": {"cell": {"a": 6.412, "b": 7.955, "c": 10.248, "alpha": 100.66, "beta": 102.93, "gamma": 105.63}, "sites": [["N", "2i", 0.0508, 0.2819, 0.0418], ["H", "2i", 0.0184, 0.5108, 0.8386], ["H", "2i", 0.06, 0.4021, 0.3783], ["H", "2i", 0.051, 0.9889, 0.7633], ["H", "2i", 0.2553, 0.205, 0.83], ["H", "2i", 0.2442, 0.6479, 0.9893], ["H", "2i", 0.2454, 0.4579, 0.6912], ["H", "2i", 0.1829, 0.7308, 0.8404], ["H", "2i", 0.3431, 0.491, 0.1672], ["H", "2i", 0.2493, 0.0463, 0.9296], ["H", "2i", 0.2837, 0.2914, 0.225], ["H", "2i", 0.3958, 0.5508, 0.584], ["H", "2i", 0.3921, 0.2962, 0.0808], ["Mn", "2i", 0.3982, 0.9693, 0.3541], ["C", "2i", 0.0218, 0.8393, 0.0813], ["C", "2i", 0.039, 0.4165, 0.4821], ["C", "2i", 0.1091, 0.6483, 0.9035], ["C", "2i", 0.1431, 0.0961, 0.8579], ["C", "2i", 0.1479, 0.7505, 0.5205], ["C", "2i", 0.2598, 0.4342, 0.5859], ["C", "2i", 0.281, 0.3434, 0.1331], ["C", "2i", 0.3357, 0.2707, 0.5562], ["O", "2i", 0.1448, 0.7891, 0.4063], ["O", "2i", 0.2299, 0.896, 0.1452], ["O", "2i", 0.2876, 0.1842, 0.4309], ["O", "2i", 0.2976, 0.8351, 0.6342], ["O", "2i", 0.4496, 0.2341, 0.6578]], "relaxed_in": "r²SCAN+rVV10", "starting_structure": "a measured one from the Crystallography Open Database"}, "values": {"conductivity_W_per_m_K": null}, "ground_state": {"method": "r²SCAN+rVV10", "program": "dft", "energy_above_hull_meV_per_atom": 122, "magnetic_order": "antiferromagnetic"}, "notes_on_the_results": {"notes": ["The conductivity isn't settled, since at 600 K the calculated widths of its phonons are on average 66.5% of their frequencies, counting none as over 100%, and we trust this perturbation theory only up to 8%. Without four-phonon scattering, whose calculated rates are unsure once they are so high, the mean width would be 16.1%. The fitted force constants give no imaginary phonon.", "Much of the heat would pass by tunnelling between modes, which this method overestimates in a crystal of weakly bound layers, chains or molecules. The solution itself came to 2.88 W/(m K), as a mean over directions. That and the figures below may be far off, and count as no values. In our tests, crystals that were too anharmonic mostly came out at 0.4 to 0.9 times their measured conductivities, but CuI at 4 times. The force constants were fitted to the forces in 142 randomly displaced supercells, with Born charges found by perturbation theory with PBEsol+U, on the crystal as relaxed in that, with a U of 3.9 eV on Mn.", "By direction, the solution came to 2.30 W/(m K) along a, 2.55 along b and 3.58 along c, and its principal values are 2.16, 2.85 and 3.64. The lowest lies 26° from a. The lowest isn't settled, since much of it is tunnelling between modes, which this method overestimates across weakly bound layers or chains.", "The heat capacity is 2.92 MJ/(m³ K). In displacements as large as classical thermal motion's, the cubic forces are 18% of the harmonic ones. The strongest bonds set that figure, which says little of a loosely held atom. Over all the modes, most of which carry little heat, the phonons' widths are on average 66.5% of their frequencies, and would be 16.1% without four-phonon scattering. Four-phonon collisions make 65% of the scattering of those that carry the heat.", "Half of the heat is carried by phonons below 346 cm⁻¹, and nine tenths below 722, in a spectrum that reaches 3167 and whose widest gap runs from 1664 to 3008. Half is carried by free paths of over 0.13 nm, in modes that hold 1.0% of the heat capacity. Half is carried by phonons that are faster than 2.0 km/s, and half by those that live longer than 0.09 ps. These medians follow whichever modes still carry the heat, so more scattering can raise them.", "By frequency, 56% of the heat is carried below 400 cm⁻¹, and from there, in steps of 200 cm⁻¹, the shares are 27, 9, 1, 0, 1 and 1%, with 5% above 1600. By branch, counted from the lowest at each wavevector, the first 6 carry 2, 0, 0, 0, 0 and 0%, and the other 156 together 97%.", "These are the 8 modes with the largest shares of the heat on this mesh of 75 wavevectors, each with its number of equivalent wavevectors, its frequency, speed and lifetime, and their joint share: branch 46 at q = (0, 1/5, 0), ×2, 346 cm⁻¹, 4.1 km/s, 0.14 ps, 6.5%; branch 46 at q = (0, 1/5, 1/3), ×2, 346 cm⁻¹, 4.1 km/s, 0.13 ps, 6.0%; branch 46 at q = (1/5, 0, 1/3), ×2, 346 cm⁻¹, 3.5 km/s, 0.15 ps, 4.9%; branch 42 at q = (2/5, 1/5, 0), ×2, 287 cm⁻¹, 3.8 km/s, 0.08 ps, 3.4%; branch 45 at q = (1/5, −1/5, 0), ×2, 322 cm⁻¹, 2.6 km/s, 0.14 ps, 2.8%; branch 42 at q = (2/5, 1/5, −2/3), ×2, 287 cm⁻¹, 3.6 km/s, 0.05 ps, 2.0%; branch 45 at q = (1/5, 2/5, 0), ×2, 343 cm⁻¹, 3.0 km/s, 0.07 ps, 1.8%; branch 45 at q = (1/5, −2/5, 0), ×2, 343 cm⁻¹, 1.9 km/s, 0.16 ps, 1.6%. The modes nearest Γ also stand for the longer waves that the mesh misses, so their shares, and those of the lowest frequencies, depend on the mesh. The four-phonon rates are sampled at random, so the lifetime and share of a mode that is scattered mostly that way can be far off.", "It would be 5% higher without four-phonon scattering, the same with one isotope of each element, and the same by relaxation times. Tunnelling between modes gives 100% of it, or 2.9 W/(m K), which is left out of the shares of the heat above. In grains of 100 nm, whose walls scatter every phonon, it is 2.88 W/(m K), or 100% as much. That includes 2.9 W/(m K) of tunnelling, which was calculated again with the walls' scattering added to the modes' widths. Of the heat in those grains, tunnelling aside, half is carried below 346 cm⁻¹ and nine tenths below 722, and the lowest three branches carry 3%. Tunnelling isn't calculated again for the mean values without four-phonon scattering and with one isotope of each element, but is held at 2.9 W/(m K).", "By the fitted force constants, the lowest optical mode at Γ is 42 cm⁻¹, with 60% of its kinetic energy on C (25% on C7 and 23% on C3), 19% on H and 15% on N; and the lowest mode of the waves that double the cell, at q = (0, 0, 1/2), is 22 cm⁻¹, moving the atoms mostly along b, with 40% of its kinetic energy on O (10% on O1), 30% on C and 27% on Mn. Under 40 cm⁻¹ the fit can be off by tens of cm⁻¹, and can hide a weak instability. A mode can be low because its atoms are heavy, so these shares needn't show which atom is held most loosely.", "At 600 K its phonons are strongly damped. Heat then also shifts their frequencies, which is left out, and can change the value by a third or more. The widths and the four-phonon share may be too high, and the conductivity too low, since the crystal has stiff bonds, with phonons up to 3167 cm⁻¹, and where such bonds swing, as in a molecular ion, this method can overstate four-phonon scattering. Hydrogen's zero-point motion is large, and its effect on the force constants is left out. In our test, r²SCAN gave LiH 1.5 times its measured conductivity, and NaH 3 times a pressed pellet's.", "In its harmonic spectrum, by frozen waves, a mode at Γ or on the zone's boundary is too soft, beside the calculation's noise, to be sure of its frequency or that it's real."]}, "run_times": {"this_property": ["Drawing of randomly displaced supercells: 17 s on 4 vCPUs (Intel Xeon).", "r²SCAN+rVV10 single point, 146 runs (spin-polarised): from 20 s (162 atoms, 4 k-points) to 2.4 min (270 atoms, 4 k-points) on 16 vCPUs (Intel Xeon), summing to 2.0 h.", "PBEsol+U single point (54 atoms, 24 k-points, spin-polarised): 28 s on 16 vCPUs (Intel Xeon).", "PBEsol+U relaxation, 2 runs (54 atoms, spin-polarised): 77 s (24 k-points, 14 steps) and 1.9 min (96 k-points, 2 steps) on 16 vCPUs (Intel Xeon).", "PBEsol+U single point with band energies, 2 runs (54 atoms, 96 k-points, spin-polarised): 2.2 min (bands at 36 k-points) and 3.6 min (bands at 86 k-points) on 16 vCPUs (Intel Xeon).", "PBEsol+U DFPT permittivity and Born charges with their ground state (54 atoms, 24 k-points, further k-points of its own for the field's response, spin-polarised): 2.1 min on 16 vCPUs (Intel Xeon).", "phono3py and FourPhonon, phonon Boltzmann transport with three-phonon scattering and randomly sampled four-phonon processes, after a fit of force constants to given forces (54 atoms, 75 three-phonon q-points): 2.5 h on 16 vCPUs (Intel Xeon).", "Together these used 76 vCPU-hours."]}}